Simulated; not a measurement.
{"formula": "IrPd2Ga8", "space_group": "C2/m", "property": "optical response and colour of a metal", "method": {"name": "r²SCAN", "program": "dft", "known_error": "In our tests on 21 metals, its reflectance near 633 nm missed the measured one by 4 percentage points in the median, but by 19 to 28 in copper, TiN and AuAl₂, and in an earlier test by 38 in VN."}, "notes": ["The spectrum is that of independent particles, without local fields or spin–orbit coupling. The free electrons' damping isn't calculated, but taken as 0.1 eV. The transitions between bands are smeared by 0.1 eV, and their lifetimes, which would smooth peaks and dips, are left out.", "A reflectance is a flat surface's at normal incidence, and the colour is that of its mirror reflection in daylight. They and ε are means over polarisations. The film is free-standing and has that mean ε, and the sunlight is AM1.5G. The sphere is far smaller than the wavelength, and a value for a range is a mean over photon energy.", "The lowest plasmon is taken as the first energy at which ε₁ rises through zero with an ε₂ under 2, or under 5 if that zero is sharp. The strongest peak of energy loss can lie far higher. Over 8 eV ε₁ often grazes zero, so the plasmon can be many eV wide, and another zero could have counted. Its energy hasn't been tested against measurement."], "structure": {"cell": {"a": 17.233, "b": 4.048, "c": 5.285, "beta": 101.81}, "sites": [["Ir", "2a", 0, 0, 0], ["Pd", "4i", 0.3053, 0, 0.3767], ["Ga", "4i", 0.1151, 0, 0.7819], ["Ga", "4i", 0.1353, 0, 0.31], ["Ga", "4i", 0.2843, 0, 0.8696], ["Ga", "4i", 0.4839, 0, 0.7149]], "relaxed_in": "r²SCAN", "starting_structure": "a calculated one from the Alexandria database"}, "values": {"unscreened_plasma_energy_of_free_electrons_eV": 4.9, "least_unscreened_plasma_energy_over_polarisations_eV": 4.01, "polarisation_of_plasmon_and_onset": "in the direction in which the crystal conducts best", "lowest_plasmon_eV": 15.1, "interband_onset_eV": null, "reflectance_percent": {"450 nm": 55, "550 nm": 58, "633 nm": 61, "650 nm": 62}, "permittivity_at_633_nm": {"ε1": -5.9, "ε2": 22}, "interband_ε2": {"0.5 eV": 66, "0.75 eV": 55, "1 eV": 44, "1.25 eV": 35, "1.5 eV": 33, "2 eV": 21, "3 eV": 16, "5 eV": 9.2}, "plasmonic_quality_−ε1/ε2_at_633_nm": 0.27, "colour_CIELAB": {"L*": 81, "a*": 1, "b*": 3, "C*": 3}, "sunlight_absorbed_by_an_opaque_piece_percent": 36, "daylight_through_a_10_nm_film_percent": 22, "width_of_hyperbolic_range_eV": 0.0, "absorption_of_a_small_sphere_in_water_um2_per_um3": {"400 to 700 nm": 14, "700 to 1350 nm": 3.9}, "mean_interband_ε2_from_800_to_2500_nm": 45}, "ground_state": {"method": "r²SCAN", "program": "dft", "energy_above_hull_meV_per_atom": 63, "magnetic_order": "none"}, "notes_on_the_results": {"notes": ["The free electrons' plasma energy is 4.90 eV (5.8 along b, 4.7 at 13° from c and 4.0 at 25° from a). The plasmon is given for light polarised in the direction in which the crystal conducts best. With the transitions between bands, the lowest plasmon lies at 15.10 eV, where that polarisation's ε₁ rises through zero and ε₂, with the free electrons' part, is 0.64.", "For light polarised in the direction in which the crystal conducts best, the ε₂ of the transitions between bands is already over 1 at 0.3 eV, the lowest energy that is looked at, so no onset is given. A clear window, in which it stays under 1 just above the plasmon, is looked for only where the plasmon lies under 5 eV.", "At 633 nm, by axis, ε is −13 + 19i along b, −4.4 + 26i at 26° from a and 0.05 + 21i at 38° from c. Depending on the polarisation, the reflectance runs from 54 to 69%, a contrast of 15 points.", "The absorption of a small sphere of it in water has no strong, clear peak between 0.5 and 5 eV, but rises to 58 μm² per μm³ by 5 eV. The sphere's plasmon needs ε₁ near −3.5 and a small ε₂.", "From 0.90 eV to 1.62 eV, ε₁ is negative for one polarisation and positive for another, and that is the widest of several such stretches. But to count as hyperbolic it has to be larger in size than ε₂ in both, and no such range is 0.05 eV wide. Within that stretch it comes nearest at 1.28 eV, where ε is −24 + 38i along b and 12 + 35i nearly perpendicular to the bc plane."]}, "run_times": {"this_property": ["r²SCAN single point with independent-particle optics (11 atoms, 336 k-points, 168-point k-mesh for the optics, 150 bands, k·p interpolation between the k-points): 60 s on 16 vCPUs (Intel Xeon)."]}}